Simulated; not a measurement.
{"formula": "Ag3AuF8", "space_group": "C222", "property": "surface energy and work function", "of": {"face": "(0 1 1)", "termination": "F, with 3 F at 0.19 Å beneath it as cut"}, "method": {"name": "r²SCAN on a slab", "program": "dft", "known_error": "In our r²SCAN tests on four faces of Fe and Ni, work functions were 0.25 to 1.0 eV too low, and Fe's mean surface energy matched measurement; other magnets' are untested."}, "notes": ["The slab was started in the crystal's magnetic order, and no other was tried at the face.", "The surface stress is rough: in our test on one face of a metal, it went from 0.8 to 1.9 N/m with the mesh and the thickness.", "The moments are sizes, for each element's outermost atoms, however deep those lie. Each is within a sphere whose radius is about 0.4 of its atom's shortest bond, so a change in that bond at the face changes the value by that alone.", "The cut parts a slightly buckled plane of atoms, and a face that ends in the whole plane can have very different values.", "The slab is bare and stoichiometric. A learned potential (PET-OMat) chose its cut and starting positions, from which r²SCAN relaxed it, with its middle held. A reconstruction may have been missed, and no other thickness was tried.", "The values leave out spin–orbit coupling.", "The remaining notes are on the crystal's structure and ground state.", "Without a U, r²SCAN can turn an insulating oxide or halide with moments into a metal.", "r²SCAN can give a metal moments that are too large, or that the real one lacks, and can choose the wrong order."], "caution": "Some of these results are doubtful; see the notes after them.", "values": {"surface_energy_J_per_m2": 0.42, "work_function_eV": 7.45, "tensile_surface_stress_averaged_over_directions_N_per_m": 0.6, "outer_atoms_move_out_from_slab_middle_A": {"F": -0.38}, "moment_within_spheres_of_topmost_atoms_μB": {"Ag": 0.25}, "their_moment_within_spheres_in_the_crystal_μB": {"Ag": 0.2}}, "structure": {"cell": {"a": 5.413, "b": 11.318, "c": 6.567}, "sites": [["Ag", "2a", 0, 0, 0], ["Ag", "4k", 0.25, 0.25, 0.7465], ["Au", "2d", 0, 0, 0.5], ["F", "4g", 0, 0.195, 0], ["F", "4h", 0, 0.2399, 0.5], ["F", "8l", 0.2511, 0.4958, 0.7112]], "relaxed_in": "r²SCAN", "starting_structure": "a calculated one from the Alexandria database", "slab": {"atoms": 96, "thickness_A": 11.4, "surface_cell": {"a": 5.41, "b": 26.17, "gamma": 90.0}}}, "ground_state": {"method": "r²SCAN", "program": "dft", "energy_above_hull_meV_per_atom": 116, "magnetic_order": "antiferromagnetic"}, "notes_on_the_results": {"notes": ["Relaxing moves F atoms by up to 1.8 Å, so the values are of a face that has rearranged, and may no longer end as it was cut.", "Relaxed in a learned potential, the crystal itself gains a little by distorting, which may have lowered this surface energy by up to 0.03 J/m².", "The cut breaks 11.3 Ag–F (2.11 to 2.33 Å) bonds per nm², besides 2.8 Ag–F (2.79 Å) contacts, for the two new faces together."]}, "run_times": {"this_property": ["The learned potential PET-OMat, first guess at the structure, which DFT may not use (24 atoms): 11 s on 4 vCPUs (Intel Xeon).", "The learned potential PET-OMat, screening and relaxations of candidate slabs, 6 runs: from 13 s (at most 96 atoms) to 14 min (at most 96 atoms, 9 faces) on 16 vCPUs, summing to 42 min.", "r²SCAN relaxation in a fixed cell, 2 runs (120 atoms, 12 k-points, spin-polarised, cell with vacuum): 30 min (23 steps) and 59 min (14 steps) on 32 vCPUs.", "r²SCAN relaxation in a fixed cell, 2 runs (spin-polarised, cell with vacuum): 12 min (48 atoms, 28 k-points, 8 steps) and 31 min (96 atoms, 14 k-points, 12 steps) on 16 vCPUs (Intel Xeon).", "r²SCAN single point, 2 runs (120 atoms, 27 k-points, spin-polarised, cell with vacuum): 9.4 to 21 min each on 32 vCPUs.", "r²SCAN single point, 5 runs (spin-polarised): from 2.9 min (48 atoms, 250 k-points) to 13 min (24 atoms, 690 k-points) on 16 vCPUs, summing to 34 min.", "Together these used 96 vCPU-hours.", "These runs were for 4 cuts of its faces together."]}}